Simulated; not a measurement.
{"formula": "KCaF3", "space_group": "Pnma", "property": "electric field gradients and quadrupole couplings", "method": {"name": "r²SCAN", "program": "dft", "known_error": "In our tests on 74 crystals, 83 quadrupole couplings of various elements lay typically 10% from the measured ones, and within 25% four times in five, though small ones can be far off."}, "notes": ["The gradients are for atoms at rest. Vzz is the tensor's principal value of largest size. A coupling is the size of eQVzz/h, for the isotope's tabulated quadrupole moment Q (Stone, IAEA, INDC(NDS)-0833, 2021). A site's number counts its element's sites in the structure's order.", "The remaining notes are on the crystal's structure and ground state.", "The gap of a halide in r²SCAN is typically 25 to 35% too narrow, by our tests."], "caution": "Some of these results are doubtful; see the notes after them.", "structure": {"cell": {"a": 6.227, "b": 8.697, "c": 6.113}, "sites": [["K", "4c", 0.0422, 0.25, 0.4891], ["Ca", "4a", 0, 0, 0], ["F", "4c", 0.4719, 0.25, 0.5831], ["F", "8d", 0.2096, 0.5443, 0.708]], "relaxed_in": "r²SCAN", "starting_structure": "a calculated one from the Materials Project"}, "values": {"sites": {"K": {"Vzz_1e21_V_per_m2": -1.2, "asymmetry": 0.17, "Vzz_axis": "at 52° to its shortest bond (to F)", "isotope": "39K", "quadrupole_coupling_size_MHz": 1.75, "highest_NQR_line_MHz": 0.877}, "Ca": {"Vzz_1e21_V_per_m2": 0.39, "asymmetry": 0.59, "isotope": "43Ca", "quadrupole_coupling_size_MHz": 0.384, "highest_NQR_line_MHz": 0.079}, "F1": {"Vzz_1e21_V_per_m2": 0.81, "asymmetry": 0.03}, "F2": {"Vzz_1e21_V_per_m2": 0.75, "asymmetry": 0.84}}}, "ground_state": {"method": "r²SCAN", "program": "dft", "energy_above_hull_meV_per_atom": 1, "magnetic_order": "none"}, "notes_on_the_results": {"notes": ["Where the asymmetry is near 1, Vzz's sign and axis say little.", "The remaining notes are on the crystal's structure and ground state.", "Learned potentials relaxed some other structures of this formula and put them higher, and DFT didn't calculate them, so one may still be lower."]}, "run_times": {"this_property": ["r²SCAN single point with electric field gradients (20 atoms, 120 k-points): 14 s on 4 vCPUs (AMD EPYC)."]}}